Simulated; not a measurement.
{"formula": "Al2O3", "space_group": "R-3c", "property": "an insulator's gap by self-consistent GW, the same whatever the starting functional", "method": {"name": "QSGW, starting from the crystal as relaxed in r²SCAN", "program": "VASP 6.6.1; our DFT code", "as_run": ["QSGW, by VASP on top of our DFT code's G₀W₀, on the structure that r²SCAN relaxed in our DFT code, without spin–orbit coupling or phonons. Starting from HSE06, the levels and orbitals are iterated in both G and the screening."], "by_quantity": ["band gap, least direct gap: QSGW"], "in_general": "Quasiparticle self-consistent GW iterates the levels and orbitals until they reproduce themselves, so it doesn't depend on the starting functional. Its screening lacks the attraction between electrons and holes and is too weak, so its gaps were 0.55 eV wider than measured ones on average over 154 crystals (Großmann and colleagues, 2025). Spin–orbit coupling and phonons, which both narrow gaps, are left out. Our DFT code calculates the first step and VASP the further cycles. Our own scripts extrapolate the first step in plane waves and k-points, add the cycles' change, corrected for their coarse mesh, and interpolate onto denser bands."}, "notes": ["QSGW, by VASP on top of our DFT code's G₀W₀, on the structure that r²SCAN relaxed in our DFT code, without spin–orbit coupling or phonons. Starting from HSE06, the levels and orbitals are iterated in both G and the screening."], "caution": "Some of these results are doubtful; see the notes after them.", "structure": {"cell": {"a": 4.759, "c": 12.995}, "sites": [["Al", "12c", 0, 0, 0.1481], ["O", "18e", 0.3064, 0, 0.25]], "relaxed_in": "r²SCAN", "starting_structure": "a measured one from the Crystallography Open Database"}, "values": {"band_gap_by_QSGW_in_eV": 11.02, "least_direct_gap_by_QSGW_in_eV": 11.02}, "notes_on_the_results": {"notes": ["Band gap by QSGW: 11.02 eV, direct, at Γ. Other k-points, in another valley or along a flat band, lie so near an edge in energy that whether the gap is direct is too close to tell.", "Between the two edge states HSE06 gives a gap of 8.10 eV, one step of GW from it gives 10.00 and QSGW gives 11.02."], "on_the_method": {"caveats": ["The numerical error is about ±0.14 eV, its largest part from the cycles' basis."], "uncertainty_of_the_calculation": {"band gap": "0.14 eV"}}}, "run_times": {"this_calculation": ["Our DFT code, G₀W₀@HSE06 quasiparticle energies with their ground state, 2 runs (10 atoms, 217 bands, 100 eV screening cutoff): 65 s (3×3×3 k-mesh) and 2.7 min (4×4×4 k-mesh) on 4 vCPUs (Intel Xeon).", "Our DFT code, G₀W₀@r²SCAN quasiparticle energies with their ground state, 3 runs (10 atoms, 2×2×2 k-mesh): from 16 s (217 bands, 100 eV screening cutoff) to 5.2 min (849 bands, 260 eV screening cutoff) on 4 vCPUs (Intel Xeon), summing to 6.9 min.", "Our DFT code, G₀W₀@r²SCAN quasiparticle energies with their ground state (10 atoms, 2×2×2 k-mesh, 1,583 bands, 400 eV screening cutoff): 7.6 min on 16 vCPUs (Intel Xeon).", "Our DFT code, r²SCAN single point with band energies (10 atoms, 100 k-points, bands at 14 k-points): 3 s on 4 vCPUs (Intel Xeon)."]}}